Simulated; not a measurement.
{"formula": "HoCoGa", "space_group": "Pnma", "property": "Bader charges", "method": {"name": "r²SCAN, with Bader's analysis of the density", "program": "our DFT code", "known_error": "In our tests on ten compounds of lanthanides with 4f in the core, our DFT code's charge on the lanthanide was 0.03 to 0.08 e higher than VASP's, and no other element's differed by more."}, "notes": ["A Bader charge is not an oxidation state: in a salt it's usually smaller, and in an alloy it also counts how the atoms share the space.", "Our own script averages the atoms' charges, and gives any maximum of the density on a bond between two like atoms of a non-metal or metalloid to those atoms.", "Electrons between the atoms, as in an electride, count as an atom's unless the density has a maximum there.", "The remaining notes are on the crystal's structure and ground state.", "Ho is calculated as trivalent, with its 4f electrons held in the core, so their moment and levels are left out. Its PAW file is pslibrary's, regenerated with an added f projector that was set by agreement with VASP.", "r²SCAN puts the magnetic metals Cr, Fe and Co too low in energy beside many of their compounds, so one that has been made can seem unstable, most of all where that element is among its competing phases.", "r²SCAN can give a metal moments that are too large, or that the real one lacks, and can choose the wrong order."], "caution": "The crystal's structure or ground state is in some doubt; see the notes after the results.", "values": {"mean_charges_e": {"Ho": 1.44, "Co": -0.75, "Ga": -0.69}, "mean_basin_volumes_Å3": {"Ho": 16.6, "Co": 17.2, "Ga": 19.3}}, "structure": {"cell": {"a": 7.143, "b": 4.395, "c": 6.767}, "sites": [["Ho", "4c", 0.0219, 0.25, 0.195], ["Co", "4c", 0.3461, 0.25, 0.9304], ["Ga", "4c", 0.1945, 0.25, 0.6055]], "relaxed_in": "r²SCAN", "starting_structure": "a calculated one from the Materials Project"}, "ground_state": {"method": "r²SCAN", "program": "our DFT code", "energy_above_hull_meV_per_atom": 19, "magnetic_order_without_4f_moments": "antiferromagnetic"}, "notes_on_the_results": {"notes": ["The remaining notes are on the crystal's structure and ground state.", "Learned potentials relaxed some other structures of this formula and put them higher, and DFT didn't calculate them, so one may still be lower."]}, "run_times": {"this_property": ["Our DFT code, r²SCAN single point with Bader charges (12 atoms, 400 k-points, spin-polarised): 83 s on 16 vCPUs (AMD EPYC)."]}}